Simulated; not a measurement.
{"formula": "EuB2O4", "space_group": "Pbcn", "property": "electric field gradients and quadrupole couplings", "method": {"name": "r²SCAN", "program": "dft", "known_error": "In our tests on 74 crystals, none a known magnet or with a U, 83 quadrupole couplings lay typically 10% from the measured ones, but small ones can be far off, and in four salts with nearly degenerate d orbitals Fe's Mössbauer splittings were mostly 1.6 to 3 times too large."}, "notes": ["The gradients are for atoms at rest. Vzz is the tensor's principal value of largest size. A coupling is the size of eQVzz/h, for the isotope's tabulated quadrupole moment Q (Stone, IAEA, INDC(NDS)-0833, 2021). A site's number counts its element's sites in the structure's order.", "Spin–orbit coupling is left out, which can move the gradients at and beside Eu. In our tests it moved some heavy elements' by next to nothing, and Bi's in Bi₂Se₃ by over half.", "We haven't compared a gradient at Eu with measurement, so the known error doesn't cover it.", "The gradients are those of the magnetic state, whose order, uneven filling of the orbitals or slight distortion can give a site a gradient or an asymmetry that the structure's symmetry forbids. Where it makes a site's atoms differ, the largest is given. An NQR line leaves out the hyperfine field of that order, which would split it.", "The remaining notes are on the crystal's structure and ground state.", "r²SCAN can make the volume of a compound of divalent Eu 5% too small.", "r²SCAN puts europium's filled 4f states too high, so the real gap may be much wider than r²SCAN's.", "r²SCAN can choose the wrong magnetic order, or give one to a crystal that really has none."], "caution": "The crystal's structure or ground state is in some doubt; see the notes after the results.", "structure": {"cell": {"a": 12.044, "b": 4.34, "c": 6.533}, "sites": [["Eu", "4c", 0, 0.2373, 0.25], ["B", "8d", 0.1944, 0.3281, 0.6271], ["O", "8d", 0.0911, 0.2329, 0.5949], ["O", "8d", 0.2111, 0.3525, 0.1479]], "relaxed_in": "r²SCAN", "starting_structure": "a measured one from the Crystallography Open Database"}, "values": {"sites": {"Eu": {"Vzz_1e21_V_per_m2": 3.25, "asymmetry": 0.56, "isotope": "151Eu", "quadrupole_coupling_size_MHz": 70.9, "highest_NQR_line_MHz": 20.2}, "B": {"Vzz_1e21_V_per_m2": 2.51, "asymmetry": 0.53, "Vzz_axis": "at 90° to its shortest bond (to O)", "isotope": "11B", "quadrupole_coupling_size_MHz": 2.46, "highest_NQR_line_MHz": 1.29}, "O1": {"Vzz_1e21_V_per_m2": -6.35, "asymmetry": 0.39, "isotope": "17O", "quadrupole_coupling_size_MHz": 3.93, "highest_NQR_line_MHz": 1.15}, "O2": {"Vzz_1e21_V_per_m2": 8.81, "asymmetry": 0.56, "isotope": "17O", "quadrupole_coupling_size_MHz": 5.45, "highest_NQR_line_MHz": 1.55}}}, "ground_state": {"method": "r²SCAN", "program": "dft", "energy_above_hull_meV_per_atom": 11, "magnetic_order": "ferromagnetic", "kind_of_order_is_decided_in_this_method": false}, "notes_on_the_results": {"notes": ["By Löwdin's projections, B's p orbital along the axis of Vzz holds 0.52 electrons, and the two across it 0.62 each on average. These counts move charge from anions to cations, so they compare only between sites with like neighbours, and to about 0.03 electron. In our tests an imbalance of under 0.2 electron followed the gradient poorly.", "The remaining notes are on the crystal's structure and ground state.", "Going by its formulas, the lowest mixture of competing phases holds more trivalent Eu than the crystal does. r²SCAN binds that ion too weakly, and so puts the crystal too low against that mixture.", "The magnetic order is undecided, since the lowest states are too close to rank with confidence.", "The gap depends on the order: in r²SCAN and on the same k-points, another state, with opposed spins and no net moment, has a gap that is 0.09 eV wider."]}, "run_times": {"this_property": ["r²SCAN single point with electric field gradients (28 atoms, 120 k-points, spin-polarised): 31 s on 16 vCPUs (AMD EPYC).", "r²SCAN single point (28 atoms, 120 k-points, spin-polarised): 49 s on 16 vCPUs (AMD EPYC).", "Together these used 21 vCPU-minutes."]}}